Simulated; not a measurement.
{"formula": "CsLiCeBr5", "space_group": "C2/c", "property": "relaxed structure and formation energy", "method": {"name": "r²SCAN+U (U = 1 eV on Ce)", "program": "dft", "known_error": "On oxides and halides of Ce and uranium in our tests, it missed measured formation enthalpies by 0.04 eV per atom on average."}, "notes": ["A learned potential took the relaxation's first steps, and DFT finished it. No distortion of lower symmetry was looked for, except any that an order of spins or orbitals brings, so the crystal may be unstable against one.", "The hull is built from a list of measured and predicted phases of these elements, in the same method. Most of those were relaxed by a learned potential and then loosely by DFT, which in a few left the potential's cell as it was.", "The energies of the metals with a U, and of O₂, F₂ and Cl₂, each have a shift that is fitted to measured formation enthalpies.", "A label such as Br1 counts that element's sites, in the structure's order.", "The formation energy is relative to bcc Cs, bcc Li, Ce's fitted energy and solid Br₂.", "Our list of phases has no other structure of this formula, so none was compared.", "The electrons with a U may settle in several states, and this is the lowest that a search found in this cell. The moment on Ce is the spin alone, without the orbital moment, which opposes the spin and is usually larger.", "In our tests on UO₂, CeO₂ and CeF₃, the gap in r²SCAN+U was about 1 to 3 eV too narrow (against the measured gaps in Chen and Kaltsoyannis, J. Phys. Chem. C 126, 11426, 2022; Lukens et al., Chemical Science, 2023; and Itoh et al., Journal of Luminescence, 2009).", "r²SCAN+U can choose the wrong magnetic order, or give one to a crystal that really has none."], "caution": "Some of these results are doubtful; see the notes after them.", "values": {"formation_energy_eV_per_atom": -2.06, "energy_above_hull_meV_per_atom": 42, "band_gap_eV": 2.12, "gap_is_direct": true, "least_direct_gap_eV": 2.12, "density_g_per_cm3": 3.54, "volume_Å3_per_atom": 39.82, "magnetic_order": "antiferromagnetic", "kind_of_order_is_decided_in_this_method": false, "net_moment_μB_per_formula_unit": 0.0, "dimensions_of_bonding": 3, "is_polar": false, "nearest_neighbours_Å": {"Li–Br": 2.56, "Ce–Br": 2.91, "Cs–Br": 3.55}, "neighbours": {"Cs": "7 Br (5 at 3.55 to 3.61 and 2 at 4.11 Å) [2 more Br at 4.71 Å]", "Li": "4 Br (2 at 2.56 and 2 at 2.61 Å) [LiBr₄ tetrahedron, angles 102 to 115°]", "Ce": "6 Br (2 at 2.91 and 4 at 2.92 Å) [CeBr₆ octahedron, angles 86 to 94°]", "Br1": "2 Ce at 2.91 Å (138° apart) and 1 Cs at 3.55 Å", "Br2": "1 Li at 2.56 Å, 1 Ce at 2.92 Å and 2 Cs at 3.60 and 4.11 Å", "Br3": "1 Li at 2.61 Å, 1 Ce at 2.92 Å and 1 Cs at 3.61 Å"}, "lowest_mixture_of_other_formulas": [{"formula": "CsCe2Br7", "space_group": "Pnma", "share_of_atoms": 0.417, "formation_energy_eV_per_atom": -2.243}, {"formula": "Cs2LiCeBr6", "space_group": "Fm-3m", "share_of_atoms": 0.417, "formation_energy_eV_per_atom": -2.107, "structure_is_from": "the Materials Project"}, {"formula": "LiBr", "space_group": "P6_3mc", "share_of_atoms": 0.167, "formation_energy_eV_per_atom": -1.743, "structure_is_from": "the Materials Project"}], "energy_above_that_mixture_meV_per_atom": 42}, "structure": {"cell": {"a": 9.684, "b": 13.071, "c": 10.9, "beta": 112.55}, "sites": [["Cs", "4e", 0, 0.3504, 0.25], ["Li", "4e", 0, 0.6921, 0.25], ["Ce", "4a", 0, 0, 0], ["Br", "4e", 0, 0.079, 0.25], ["Br", "8f", 0.1048, 0.2031, 0.6074], ["Br", "8f", 0.1944, 0.4257, 0.9252]], "relaxed_in": "r²SCAN+U (U = 1 eV on Ce)", "before_relaxation": {"source": "a calculated one from the Alexandria database", "space_group": "C2/c", "cell": {"a": 9.833, "b": 13.19, "c": 11.047, "beta": 113.56}, "sites": [["Cs", "4e", 0, 0.3461, 0.25], ["Li", "4e", 0, 0.6926, 0.25], ["Ce", "4a", 0, 0, 0], ["Br", "4e", 0, 0.0739, 0.25], ["Br", "8f", 0.1006, 0.2026, 0.6061], ["Br", "8f", 0.1958, 0.4284, 0.9186]]}}, "notes_on_the_results": {"notes": ["The lowest orders that were compared lie within 1 meV per magnetic atom of each other, so in this method the crystal would order only below about 10 K, if at all, unless other pairs of spins couple more strongly.", "Through its 4 Br, Li shares corners with 4 Ce. Through its 6 Br, Ce shares corners with 4 Li and 2 Ce (Ce–Br–Ce 138°). That count leaves out Cs.", "The LiBr in the mixture lies 7 meV per atom below its usual form, which is in space group Fm-3m (COD 9008664).", "The magnetic order is undecided, since the lowest states are too close to rank with confidence.", "The gap depends on the order: in r²SCAN+U and on the same k-points, another state, with a net moment of 1.0 μB per formula unit, has a gap that is 0.05 eV narrower.", "Occupations of the f shells' natural orbitals, out of 1 for each spin, with U = 1 eV on Ce: Ce, majority 1.00, 0.04, 0.03 × 2, 0.01 × 3 and minority 0.02 × 3, 0.01 × 3, 0.00.", "The band gap is direct, at the zone-boundary point k = (0.5, 0.5, −0.5). The valence bands are as high at the zone-boundary point k = (0.5, 0.5, 0), to within 0.01 eV. Here k is in the reciprocal axes of the conventional cell."]}, "run_times": {"relaxation_and_ground_state": ["The learned potential PET-MAD, first guess at the structure, which DFT may not use (16 atoms): 29 s on 4 vCPUs (Intel Xeon).", "r²SCAN+U single point, 10 runs (16 atoms): from 57 s (12 k-points, light settings) to 2.3 min (18 k-points, spin-polarised) on 4 vCPUs (Intel Xeon), summing to 15 min.", "r²SCAN+U single point, 5 runs (32 atoms, spin-polarised, light settings): from 36 s (6 k-points) to 1.8 min (8 k-points) on 16 vCPUs (Intel Xeon), summing to 6.2 min.", "r²SCAN+U search for the lowest filling of the orbitals, 2 runs (16 atoms, 9 k-points, spin-polarised, light settings): 64 s to 2.6 min each on 4 vCPUs (Intel Xeon).", "r²SCAN+U relaxation, 3 runs (16 atoms, spin-polarised): from 2.6 min to 4.0 min (both of those: 63 k-points, 2 steps) on 16 vCPUs (Intel Xeon), summing to 9.3 min.", "r²SCAN+U single point with band energies, 2 runs (16 atoms, 63 k-points, spin-polarised): 3.1 min (bands at 104 k-points) and 3.4 min (bands at 98 k-points) on 16 vCPUs (Intel Xeon).", "Together these used 7.1 vCPU-hours."]}}